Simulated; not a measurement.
{"film": "amorphous HfAl₂O₅", "guest": "Co", "charge": "0", "method": "Plane-wave PAW DFT in our DFT code, at Γ, in fixed periodic cells with one added atom of the guest. Many starts were proposed by a learned potential, and r²SCAN found every structure here, with a cutoff of 330 eV, coarse grids and a held total spin. Energies are single points at those structures, with a free spin and the program's search for lower electronic states, in r²SCAN, r²SCAN+rVV10 and PBEsol at 570 eV, and in HSE06 and DD-PBE0 at 510 eV. (The cutoffs are smooth, and the program's warnings quote their upper ends, 10% higher.) Another method may prefer another site, spin or path than r²SCAN's. DD-PBE0 is PBE0 with 1/ε∞ of exact exchange, here 0.3. A full shell with a wide gap was tested for a magnetic state only in r²SCAN. There is no spin–orbit coupling, and no thermal or zero-point term. A cell's highest filled and lowest empty Kohn–Sham levels are given where they lie at the guest, shifted for its images, which can put them outside the gap.", "cells": "The film is modelled by 6 periodic cells, with no surface, which were chosen from 8 for a low energy and a wide gap. First the learned potential PET-MAD-S 1.6 quenched them from the melt at a median rate of about 70 K/ps, with springs to keep hot anions from pairing. r²SCAN, in an earlier build of our DFT code, then aged each by keeping whichever of over 100 local disturbances lowered it, and r²SCAN+rVV10 relaxed it to zero stress. This record uses 2 of them.", "check_against_measurements": "This film and charge haven't been checked. In the method's main check, which it missed, singly charged ions' barriers in SiO₂ and As₂Se₃ were about a quarter too low. Six looser comparisons were from 56% too low to 31% too high, and four disputed or doubtful measurements were missed by factors of 2 to 9.", "known_errors": "Cells' barriers scatter by a median 21% of their mean. A missed chain leaves a barrier too high, and a missed site too low. Searched twice as hard from another seed, 11 barriers under 2.8 eV moved by a mean of 7% (37% at worst). Higher ones are usually too high: 11 moved by a mean of 12% (39% at worst), mostly downwards. The RPA, at r²SCAN's structures, differed from 113 full shells' barriers by a mean of 4%, and VASP's r²SCAN from 14 barriers by 1%. In cells four times as large, 9 barriers at charge +1 moved by a mean of 1.4%, and 3 other saddles weren't found again. Real films have rarer and deeper traps, and other defects, than a few small cells do.", "film_alone": {"atoms_in_a_cell": {"Al": 28, "Hf": 14, "O": 70}, "density_g_per_cm3": 5.83, "r²SCAN_permittivity_at_Γ_as_a_median_of_three_cells": {"static": 13.56, "optical": 3.38}, "gap_at_Γ_eV": {"r²SCAN": 4.77, "r²SCAN+rVV10": 4.72, "PBEsol": 4.12, "HSE06": 5.89, "DD-PBE0": 7.15}}, "definitions": "A cell's barrier is the highest top on the lowest chain of hops found that takes the guest from its lowest site to a site at least 10 Å away, and counts from the lowest site. The search, in r²SCAN, pulled the guest from the low sites in many directions, ran elastic bands between some of them, converged the saddles that mattered, and relaxed to both sides of each. The other methods were run only at the first site and r²SCAN's one or two highest tops, so they can miss their own highest. It's that atom's own barrier, with no field and no other defect. The charge is the whole cell's, and the barrier has no correction for its images. The film's strain energy is that of its atoms as they stand, with the guest taken away, over the untouched film. Its lasting change compares the last site with the first, each emptied and relaxed. Two of the film's atoms count as bonded up to 0.33 Å over their covalent radii's sum, unless both are Si, Ge, B or P and they share two or more N, O or C neighbours. A bond is listed as broken or made only if their distance also changes by over 0.5 Å, and a metal's contacts with metals, Si or Ge aren't listed.", "this_charge's_mean_energy_over_the_stablest_at_mid-gap_eV": {"HSE06": 2.4}, "mean_barrier_eV": {"r²SCAN": 2.86, "r²SCAN+rVV10": 2.88, "PBEsol": 3.21, "HSE06": 2.64, "DD-PBE0": 2.61}, "methods_spread_percent_of_r²SCAN's": 21, "methods_agree_on_the_cells'_order": true, "rates": {"about": "log₁₀ of the rate a second of such a move, from each method's mean barrier, with an assumed prefactor of 10¹³ a second, no field, and the film and the charge unchanged. An error of 0.2 eV is 1.5 powers of ten at 400 °C.", "100 °C": {"r²SCAN": -25.6, "r²SCAN+rVV10": -25.9, "PBEsol": -30.4, "HSE06": -22.7, "DD-PBE0": -22.3, "r²SCAN's_slowest_and_fastest_cells": [-32.7, -18.5]}, "400 °C": {"r²SCAN": -8.4, "r²SCAN+rVV10": -8.6, "PBEsol": -11.0, "HSE06": -6.8, "DD-PBE0": -6.5, "r²SCAN's_slowest_and_fastest_cells": [-12.3, -4.4]}}, "by_cell": {"cell 1": {"search": "218 pulls and 8 bands met 92 sites and 17 converged saddles, in 5,815 force calls, of which the last 3,756 gained little or nothing.", "barrier_eV": {"r²SCAN": 2.33, "r²SCAN+rVV10": 2.33, "PBEsol": 2.65, "HSE06": 2.33, "DD-PBE0": 2.38}, "r²SCAN": {"lowest_site": {"film's_bonds_changed": {"broken": {"Al–O": 10, "Hf–O": 6}, "made": {"Al–O": 4, "Hf–O": 6}}, "neighbours_Å": "O 2.02, O 2.10, O 2.13, O 2.25, Hf 2.60", "guest's_Bader_charge_e": 0.31, "cell's_moment_μB": 1.0, "guest's_Hirshfeld_moment_μB": 1.41, "highest_filled_level": {"over_the_film's_valence_edge_eV": 3.25, "share_on_the_guest": 0.73}, "film's_strain_energy_eV": 0.23, "atoms_within_3.6_Å_of_the_guest_xyz": "O 0.20 1.03 1.72; O -0.22 -1.67 -1.26; O -0.14 0.72 -2.00; O 2.04 -0.91 -0.29; Hf -1.94 0.99 1.42; Al 0.37 -0.44 2.80; Al 0.65 2.37 -1.48; Al -1.93 -1.91 -0.96; Al -1.89 1.19 -1.81; Al 1.36 -2.49 -0.89; O 0.21 3.09 0.11; Al 0.30 -0.90 -2.97; O 2.33 1.76 -1.13; O -1.60 -0.73 2.59; O 0.46 -2.19 2.30; O -2.56 1.97 -0.37; O -2.73 -0.48 -1.71; O -1.97 -2.62 0.61; Al 1.06 2.93 1.65; O 2.22 -0.63 2.68; Hf 3.50 0.24 -0.57"}, "highest_top": {"distance_from_the_lowest_site_Å": 4.6, "film's_bonds_changed_since_then": {"broken": {"Al–O": 1}}, "neighbours_Å": "O 1.97, O 2.02, O 2.13, O 2.17, Al 2.39", "guest's_Bader_charge_e": 0.72, "cell's_moment_μB": 3.0, "guest's_Hirshfeld_moment_μB": 1.91, "film's_strain_energy_eV": 1.44, "atoms_within_3.6_Å_of_the_guest_xyz": "O -1.09 -1.60 0.41; O 0.94 0.55 1.71; O 0.14 -0.59 -2.04; O 0.35 1.99 -0.79; Al 1.73 1.58 0.46; O 2.41 0.40 -0.85; Al 0.29 1.21 -2.36; Al -0.75 -2.25 -1.37; Al -0.53 -1.88 2.12; Al -2.85 -1.06 0.09; Hf 2.13 -1.39 -1.80; O -2.28 -1.32 -1.78; O -3.18 0.66 -0.16; O 1.20 -1.94 2.42; O 0.86 -3.00 -1.58"}, "hops": [{"top_eV": 2.28, "neighbours_at_the_top_Å": "O 1.94, O 1.96, Hf 2.32, O 2.36, Al 2.38, O 2.42", "next_site_eV": 1.27, "neighbours_there_Å": "O 1.90, O 1.94, O 2.11, Hf 2.49", "guest_moves_Å": 3.6, "film's_largest_move_Å": 0.4, "lesser_sites_passed": 1}, {"top_eV": 1.54, "neighbours_at_the_top_Å": "O 1.98, O 2.10, O 2.29, O 2.33, Hf 2.44", "next_site_eV": 1.17, "neighbours_there_Å": "O 2.02, O 2.06, O 2.07, O 2.35, O 2.50, Hf 2.64, Al 3.01", "guest_moves_Å": 1.0, "film's_largest_move_Å": 0.3}, {"top_eV": 2.33, "neighbours_at_the_top_Å": "O 1.97, O 2.02, O 2.13, O 2.17, Al 2.39", "next_site_eV": 1.21, "neighbours_there_Å": "O 2.11, O 2.13, O 2.23, O 2.31, O 2.36", "guest_moves_Å": 3.3, "film's_largest_move_Å": 0.6, "lesser_sites_passed": 1}, {"top_eV": 1.53, "top_is": "the highest point of a pull or a band, as no saddle converged", "neighbours_at_the_top_Å": "O 1.95, O 1.97, O 2.32, O 2.37", "next_site_eV": 1.19, "neighbours_there_Å": "O 1.98, O 2.21, O 2.22, O 2.24", "guest_moves_Å": 2.7, "film's_largest_move_Å": 0.5, "lesser_sites_passed": 4}, {"top_eV": 1.51, "neighbours_at_the_top_Å": "O 1.97, O 2.09, O 2.27, O 2.30, Al 2.59", "next_site_eV": 0.88, "neighbours_there_Å": "O 2.06, O 2.14, O 2.31, O 2.45, Hf 2.58, Hf 2.63", "guest_moves_Å": 0.7, "film's_largest_move_Å": 0.3, "lesser_sites_passed": 1}, {"top_eV": 1.63, "neighbours_at_the_top_Å": "O 1.91, O 2.02, O 2.22, O 2.38, Hf 2.44, Hf 2.46", "next_site_eV": 1.26, "neighbours_there_Å": "O 1.87, O 2.09, O 2.36", "guest_moves_Å": 3.0, "film's_largest_move_Å": 0.9, "lesser_sites_passed": 1}], "film's_bonds_changed_at_the_end": {"made": {"Al–O": 2, "Hf–O": 1}}, "lasting_change_in_the_film_eV": 0.25}}, "cell 2": {"search": "10 paths that a learned potential proposed, 638 pulls and 24 bands met 163 sites and 41 converged saddles, in 17,693 force calls, of which the last 4,985 gained little or nothing. It had gone on from a lower site that was found after it first ended.", "barrier_eV": {"r²SCAN": 3.39, "r²SCAN+rVV10": 3.42, "PBEsol": 3.77, "HSE06": 2.94, "DD-PBE0": 2.84}, "r²SCAN": {"lowest_site": {"film's_bonds_changed": {"broken": {"Al–O": 9, "Hf–O": 10}, "made": {"Al–O": 14, "Hf–O": 7}}, "neighbours_Å": "O 1.85, O 1.93, O 2.02, Hf 2.62", "guest's_Bader_charge_e": 0.36, "cell's_moment_μB": 1.0, "guest's_Hirshfeld_moment_μB": 1.4, "highest_filled_level": {"over_the_film's_valence_edge_eV": 2.47, "share_on_the_guest": 0.65}, "film's_strain_energy_eV": 1.64, "atoms_within_3.6_Å_of_the_guest_xyz": "O -0.16 -1.79 0.44; O 0.76 1.25 -1.27; O 1.04 1.20 1.26; Hf -2.54 0.49 0.42; Hf 0.94 -0.26 -2.62; Hf -1.54 -2.32 -1.04; O -1.61 2.39 0.81; Hf 1.55 2.69 0.03; O 0.01 -2.03 -2.39; O -2.27 -0.16 2.31; O 2.49 -1.10 1.87; O -2.97 -1.49 0.27; Hf 1.15 -2.52 1.87; O 2.36 -1.64 -1.83; Al 0.98 1.61 2.96"}, "highest_top": {"distance_from_the_lowest_site_Å": 8.3, "film's_bonds_changed_since_then": {"broken": {"Al–O": 1}, "made": {"Al–O": 1}}, "neighbours_Å": "O 1.98, O 2.06, O 2.13, O 2.29, Al 2.38, Al 2.50", "guest's_Bader_charge_e": 0.66, "cell's_moment_μB": 1.0, "guest's_Hirshfeld_moment_μB": 1.83, "highest_filled_level": {"over_the_film's_valence_edge_eV": 3.0, "share_on_the_guest": 0.87}, "film's_strain_energy_eV": 3.06, "atoms_within_3.6_Å_of_the_guest_xyz": "O -1.02 -1.64 -0.41; O -0.98 1.74 0.53; O 1.65 1.27 -0.49; O -0.05 -0.01 -2.29; Al 0.42 -1.76 -1.55; Al -2.18 0.47 1.14; Al 0.61 2.50 0.20; O 1.69 -1.33 1.51; O -1.06 -0.19 2.44; O 2.19 -1.11 -1.70; Al 0.48 -1.01 2.83; Al 3.14 0.31 -0.88; Al 1.37 0.89 -2.92; Al 1.03 -3.04 1.08; O 0.94 -3.27 -0.69; O -3.30 -0.96 0.99; Al -2.51 -2.57 -0.21"}, "hops": [{"top_eV": 2.15, "neighbours_at_the_top_Å": "O 1.95, O 2.17, O 2.27, Hf 2.52, Hf 2.65, Hf 2.79", "next_site_eV": 1.9, "neighbours_there_Å": "O 2.06, O 2.16, O 2.16, O 2.38, O 2.48, Hf 2.64, Hf 2.65, Hf 2.72", "guest_moves_Å": 2.3, "film's_largest_move_Å": 0.4}, {"top_eV": 2.45, "neighbours_at_the_top_Å": "O 1.94, O 1.99, O 2.38, Hf 2.40, Hf 2.55", "next_site_eV": 2.11, "neighbours_there_Å": "O 1.87, O 1.90, O 2.31, Hf 2.42", "guest_moves_Å": 2.1, "film's_largest_move_Å": 0.4, "lesser_sites_passed": 1}, {"top_eV": 2.47, "top_is": "the highest point of a pull or a band, as no saddle converged", "neighbours_at_the_top_Å": "O 1.99, O 2.01, O 2.26, O 2.37", "next_site_eV": 1.91, "neighbours_there_Å": "O 1.96, O 2.10, O 2.11, O 2.16, Hf 2.68", "guest_moves_Å": 3.0, "film's_largest_move_Å": 0.6, "lesser_sites_passed": 3}, {"top_eV": 3.39, "neighbours_at_the_top_Å": "O 1.98, O 2.06, O 2.13, O 2.29, Al 2.38, Al 2.50", "next_site_eV": 2.05, "neighbours_there_Å": "O 2.02, O 2.08, O 2.15, O 2.25, O 2.27, O 2.38", "guest_moves_Å": 5.6, "film's_largest_move_Å": 0.9, "lesser_sites_passed": 3}], "film's_bonds_changed_at_the_end": {"broken": {"Al–O": 1}, "made": {"Al–O": 1}}, "lasting_change_in_the_film_eV": 0.0}}}, "doubts": ["Some of these results are doubtful; see the notes after them."], "notes_on_the_results": {"doubts": ["At the highest top in cell 1, in r²SCAN, r²SCAN+rVV10, HSE06 and DD-PBE0, an electron lies in the film, away from the guest.", "At the highest top in cell 1, in PBEsol, much of the spin lies in the film, away from the guest.", "At the highest top in cell 1, the state in r²SCAN, r²SCAN+rVV10, HSE06 and DD-PBE0 has a moment of about 3 μB, but the structure was found with 1.", "At the highest top in cell 1, the program questions the state or energy in PBEsol (changed_orbitals).", "At the highest top in cell 2, in r²SCAN, r²SCAN+rVV10, PBEsol, HSE06 and DD-PBE0, an electron lies in the film, away from the guest."]}, "run_times": ["further relaxations at one charge, in r²SCAN at the searches' cutoff, in our DFT code (113 atoms): 2,041 s on 16 vCPUs (Intel Xeon).", "a stretch of the search for hops, in r²SCAN at the searches' cutoff, in our DFT code, 5 runs (113 atoms): 1,047 to 2,419 s each on one H100.", "single points in r²SCAN, with the search for lower states, in our DFT code, 9 runs (112 to 113 atoms): 95 to 2,899 s each on 8 vCPUs (AMD EPYC, AMD EPYC 9755, Intel Xeon).", "single points in r²SCAN, then r²SCAN+rVV10, then PBEsol, with the search for lower states, in our DFT code, 5 runs (113 atoms): 310 to 1,738 s each on 8 vCPUs (AMD EPYC 9755, Intel Xeon).", "single points in HSE06, then DD-PBE0, with the search for lower states, in our DFT code, 5 runs (113 atoms): 37 to 87 s each on one H100.", "relaxations of the film with the guest taken out, in r²SCAN at the searches' cutoff, in our DFT code, 3 runs (112 atoms): 134 to 762 s each on 4 vCPUs (AMD EPYC 9755).", "further relaxations at one charge, in r²SCAN at the searches' cutoff, in our DFT code (113 atoms): 137 s on one H100.", "searches for saddles and their ends with a learned potential, and not DFT, 4 runs (113 atoms): 151 to 405 s each on one shared H100.", "saddles from proposed paths, in r²SCAN at the searches' cutoff, in our DFT code, 2 runs (113 atoms): 118 to 211 s each on one H100.", "bands that could complete a lower chain, in r²SCAN at the searches' cutoff, in our DFT code, 2 runs (113 atoms): 98 to 103 s each on one H100."]}